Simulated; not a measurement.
{"formula": "Ce2CrN3", "space_group": "Immm", "property": "relaxed structure and formation energy", "method": {"name": "r²SCAN", "program": "dft", "known_error": "On magnetic metals in our tests, it missed measured formation enthalpies by 0.08 eV per atom and volumes by 2% on average."}, "notes": ["A learned potential took the relaxation's first steps, and DFT finished it. No distortion of lower symmetry was looked for, except any that an order of spins or orbitals brings, so the crystal may be unstable against one.", "The hull is built from a list of measured and predicted phases of these elements, in the same method. Most of those were relaxed by a learned potential and then loosely by DFT, which in a few left the potential's cell as it was.", "In our tests the cohesive energies of 22 transition metals missed by 0.4 eV per atom on average, and a compound carries its elements' errors in proportion.", "The states at the Fermi level are averaged over about 0.1 eV.", "A label such as N1 counts that element's sites, in the structure's order.", "The formation energy is relative to fcc Ce, antiferromagnetic bcc Cr and N₂ molecules.", "Our list of phases has no other structure of this formula, so none was compared.", "r²SCAN leaves the 4f electron of trivalent Ce at the Fermi level, which can make an insulator a metal. A partly filled 4f shell has several states in r²SCAN, and a calculation can end in one that is up to 0.1 eV per atom above the lowest.", "r²SCAN can give a metal moments that are too large, or that the real one lacks, and can choose the wrong order."], "structure": {"cell": {"a": 3.425, "b": 3.831, "c": 12.476}, "sites": [["Ce", "4i", 0, 0, 0.354], ["Cr", "2a", 0, 0, 0], ["N", "2d", 0.5, 0, 0.5], ["N", "4i", 0, 0, 0.1662]], "relaxed_in": "r²SCAN", "before_relaxation": {"source": "a calculated one from the Materials Project", "space_group": "Immm", "cell": {"a": 3.462, "b": 3.815, "c": 12.497}, "sites": [["Ce", "4i", 0, 0, 0.3538], ["Cr", "2a", 0, 0, 0], ["N", "2d", 0.5, 0, 0.5], ["N", "4i", 0, 0, 0.1655]]}}, "values": {"formation_energy_eV_per_atom": -1.48, "energy_above_hull_meV_per_atom": 0, "cohesive_energy_eV_per_atom": 5.78, "band_gap_eV": 0.0, "states_at_fermi_level_per_eV_per_atom": 0.38, "unenhanced_sommerfeld_coefficient_mJ_per_K2_per_mol_of_atoms": 0.89, "density_g_per_cm3": 7.59, "volume_Å3_per_atom": 13.64, "magnetic_order": "antiferromagnetic", "kind_of_order_is_decided_in_this_method": true, "net_moment_μB_per_formula_unit": 0.0, "dimensions_of_bonding": 3, "is_polar": false, "nearest_neighbours_Å": {"Cr–N": 1.92, "Ce–N": 2.34}, "neighbours": {"Ce": "7 N (1 at 2.34, 2 at 2.50 and 4 at 2.58 Å), 4 Cr at 3.15 Å and 9 Ce at 3.42 to 3.83 Å", "Cr": "4 N (2 at 1.92 and 2 at 2.07 Å) and 8 Ce at 3.15 Å", "N1": "2 Cr at 1.92 Å (180° apart) and 4 Ce at 2.50 Å", "N2": "1 Cr at 2.07 Å and 5 Ce (1 at 2.34 and 4 at 2.58 Å)"}, "shortest_distances_of_other_pairs_Å": {"Cr–Cr": 3.42}, "lowest_mixture_of_other_formulas": [{"formula": "CeN", "space_group": "Fm-3m", "share_of_atoms": 0.667, "formation_energy_eV_per_atom": -1.7, "structure_is_from": "the Materials Project"}, {"formula": "CrN", "space_group": "Fm-3m", "share_of_atoms": 0.333, "formation_energy_eV_per_atom": -0.862, "structure_is_from": "the Materials Project"}], "energy_above_that_mixture_meV_per_atom": -59}, "notes_on_the_results": {"notes": ["Through its 7 N, Ce shares faces with 2 Ce, edges with 7 Ce and 4 Cr, and corners with 6 Ce and 1 Cr. Through its 4 N, Cr shares edges with 8 Ce, and corners with 2 Ce and 2 Cr (Cr–N–Cr 180°).", "The relaxed crystal is itself among the listed phases, one from the Materials Project, and the Materials Project or the COD lists a sample in its space group."]}, "run_times": {"relaxation_and_ground_state": ["r²SCAN single point, 7 runs (6 atoms): from 17 s (144 k-points, spin-polarised) to 95 s (1,125 k-points, spin-polarised) on 4 vCPUs (AMD EPYC), summing to 5.6 min.", "r²SCAN single point, 8 runs (12 atoms, spin-polarised): from 23 s (288 k-points, light settings) to 54 s (512 k-points) on 16 vCPUs (AMD EPYC), summing to 4.5 min.", "r²SCAN relaxation, 2 runs (spin-polarised, 7 steps): 99 s (6 atoms, 480 k-points) and 1.8 min (12 atoms, 256 k-points) on 16 vCPUs.", "r²SCAN single point with band energies (12 atoms, 512 k-points, bands at 419 k-points, spin-polarised): 85 s on 16 vCPUs (AMD EPYC).", "Together these used 2.9 vCPU-hours."]}}